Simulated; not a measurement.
{"formula": "ZrGeO4", "space_group": "I4_1/a", "property": "relaxed structure and ground state", "method": {"name": "r²SCAN0", "program": "dft", "in_general": "The crystal is relaxed with density functional theory in a plane-wave PAW code, using r²SCAN0, a hybrid of r²SCAN with a quarter of exact exchange, with spin. DFT starts from a learned potential's guess (PET-MAD or PET-OMat) where that lies near the starting structure, and from the starting structure too where the guess goes far. A few collinear magnetic orders are tried wherever a moment survives, and the relaxation keeps the starting symmetry unless such an order lowers it. All this is at 0 K, for perfectly ordered crystals, without zero-point energy, spin–orbit coupling, a Hubbard U or long-range dispersion forces. Here r²SCAN relaxes each crystal first and searches its magnetic orders. r²SCAN0 then relaxes it again on a coarser k-mesh, and its energy is corrected to the usual mesh by the change that r²SCAN shows between the two. In HSE06, where we tested it, that leaves an error of about 2 meV per atom in an insulator, and up to 20 in a metal. Where both functionals give a crystal no moments and a gap of over 0.15 eV, and r²SCAN shows that the coarser mesh displaces its structure, that is corrected in the same way."}, "values": {"volume_Å3_per_atom": 10.27, "density_g_per_cm3": 6.14, "formation_energy_eV_per_atom": -2.868, "band_gap_eV": 7.12, "least_direct_gap_eV": 7.27, "magnetic_order": "none"}, "structure": {"origin_choice": 2, "cell": {"a": 4.842, "c": 10.512}, "sites": [["Zr", "4a", 0, 0.25, 0.125], ["Ge", "4b", 0, 0.25, 0.625], ["O", "16f", 0.1708, 0.0162, 0.2934]], "relaxed_in": "r²SCAN0", "starting_structure": "a measured one from the Crystallography Open Database", "before_relaxation": {"space_group": "I4_1/a", "origin_choice": 2, "cell": {"a": 4.866, "c": 10.55}, "sites": [["Zr", "4a", 0, 0.25, 0.125], ["Ge", "4b", 0, 0.25, 0.625], ["O", "16f", 0.1726, 0.0164, 0.2928]]}}, "measured": ["Measured at an unlisted temperature: a = 4.866 Å and c = 10.550 Å (Ennaciri et al., Materials Research Bulletin 19, 793, 1984; COD 1542115). The relaxed volume is 1.3% smaller. In the measured cell, the relaxed fractional coordinates put every atom within 0.02 Å of its measured place."], "notes_on_the_results": {"notes": ["Relaxed ZrGeO₄: space group I4_1/a, 12 atoms in the primitive cell, 10.27 Å³ per atom, 6.14 g/cm³", "Neighbours: Zr has 8 O (4 at 2.13 and 4 at 2.26 Å) [ZrO₈ triangular dodecahedron]. Ge has 4 O at 1.76 Å [GeO₄ tetrahedron, angles 104 to 122°]. O has 1 Ge at 1.76 Å and 2 Zr at 2.13 and 2.26 Å. The shortest Zr–Ge distance is 3.42 Å, Zr–Zr 3.57 Å and Ge–Ge 3.57 Å.", "Formation energy: −2.868 eV per atom, from ω-Zr (space group P6/mmm; r²SCAN0 puts this form 18 meV per atom lower than hcp Zr), Ge (space group Fd-3m) and O₂ molecules.", "Magnetism: no moments.", "r²SCAN had relaxed the crystal to 10.48 Å³ per atom.", "Band gap (r²SCAN0): 7.12 eV, indirect, from Γ to a point near k = (0.56, 0.16, 0.01). The least direct gap is 7.27 eV, at a point near k = (0.58, 0.11, 0.01). On this structure r²SCAN's gap is 4.73 eV, and its least direct gap is 4.86 eV. Here k is in the reciprocal axes of the conventional cell."]}, "run_times": {"this_calculation": ["r²SCAN single point, 4 runs (12 atoms): from 6 s (32 k-points) to 13 s (432 k-points) on 4 vCPUs (Intel Xeon), summing to 43 s.", "r²SCAN relaxation (12 atoms, 75 k-points, 5 steps): 9 s on 4 vCPUs (Intel Xeon).", "r²SCAN0 relaxation (12 atoms, 32 k-points, 5 steps): 54 s on 16 vCPUs (Intel Xeon).", "r²SCAN single point with band energies, 4 runs (12 atoms, 75 k-points): from 9 s (bands at 19 k-points) to 17 s (bands at 81 k-points) on 4 vCPUs (Intel Xeon), summing to 48 s.", "r²SCAN0 single point with band energies (12 atoms, 4×4×4 k-mesh, bands at 4 k-points): 9 s on 16 vCPUs (AMD EPYC).", "Together these used 23 vCPU-minutes."]}}